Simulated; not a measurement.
{"formula": "RbSn2Cl5", "space_group": "I4/mcm", "property": "phonon spectrum", "method": {"name": "harmonic phonons by finite displacements in r²SCAN+rVV10", "program": "Our DFT code for the forces and phonopy 4.13 for the interpolation, with our own scripts for the force constants and sums", "known_error": "In our tests of r²SCAN, 11 of 136 crystals with a measured structure had an imaginary mode, and in 7 crystals whose lowest mode was at 20i to 73i cm⁻¹, VASP's lay within 9 cm⁻¹ of it."}, "notes": ["The force constants are from frozen waves at 4 distinct wavevectors, on a superlattice that is at least 15 Å across.", "The LO–TO splitting is from Born charges and ε∞ found by perturbation theory in our DFT code with r²SCAN.", "The optical frequencies at Γ are without the shift of the longitudinal modes.", "The zone's boundary is listed only where a wave doubles the cell.", "The dispersion's lines are in the reciprocal axes of the conventional cell, and run from Γ up to the wave that doubles the primitive cell. A point with * is interpolated, which is least sure for the lowest branches, and can make a real mode imaginary. At ζ = 0 the longitudinal modes have their shift for that direction.", "A negative frequency is an imaginary one.", "Wavevectors q are in the reciprocal axes of the conventional cell.", "The values leave out spin–orbit coupling.", "The remaining notes are on the crystal's structure and ground state.", "The gap of a halide in r²SCAN+rVV10 is typically 25 to 35% too narrow, by our tests."], "caution": "Some of these results are doubtful; see the notes after them.", "structure": {"cell": {"a": 7.99, "c": 14.056}, "sites": [["Rb", "4a", 0, 0, 0.25], ["Sn", "8h", 0.1751, 0.6751, 0], ["Cl", "4c", 0, 0, 0], ["Cl", "16l", 0.1669, 0.6669, 0.3665]], "relaxed_in": "r²SCAN+rVV10", "starting_structure": "a calculated one from the Materials Cloud three-dimensional crystals database, as copied in the data set Massive Atomic Diversity"}, "values": {"has_imaginary_modes": true, "most_imaginary_frequency_cm-1": -19, "most_imaginary_at": "q = (1/2, 1/2, 0)", "highest_frequency_cm-1": 264, "optical_frequencies_at_gamma_cm-1": [-14, -14, 40, 46, 46, 52, 55, 55, 59, 61, 63, 74, 74, 74, 83, 90, 90, 92, 103, 110, 110, 110, 114, 114, 118, 119, 121, 121, 123, 132, 133, 138, 141, 141, 164, 179, 179, 196, 209, 209, 226, 226, 226, 229, 256], "highest_longitudinal_frequency_at_gamma_cm-1": 264, "frequencies_at_zone_boundary_cm-1": {"q = (1/2, 1/2, 0)": [-19, -19, 40, 41, 41, 42, 45, 46, 55, 58, 63, 65, 66, 68, 71, 72, 79, 83, 87, 90, 91, 95, 96, 97, 109, 111, 115, 115, 121, 125, 128, 130, 145, 149, 151, 153, 154, 161, 173, 180, 201, 209, 213, 220, 223, 225, 248, 257], "q = (0, 0, 1)": [-15, -15, 34, 34, 40, 43, 51, 57, 57, 59, 59, 59, 66, 72, 72, 74, 77, 77, 79, 79, 91, 93, 95, 95, 118, 118, 118, 122, 124, 125, 125, 127, 127, 140, 143, 143, 143, 162, 181, 181, 194, 200, 200, 225, 227, 227, 260, 264], "q = (1/2, 0, 1/2)": [30, 30, 32, 32, 46, 46, 49, 49, 61, 61, 63, 63, 66, 66, 70, 70, 85, 85, 87, 87, 97, 97, 101, 101, 108, 108, 118, 118, 121, 121, 123, 123, 143, 143, 154, 154, 162, 162, 173, 173, 199, 199, 220, 220, 230, 230, 252, 252]}, "dispersion_cm-1": {"(ζ, 0, 0)": {"ζ = 0": [-14, 0, 0, 0, 41, 46, 46, 52, 54, 55, 59, 61, 63, 73, 74, 74, 74, 83, 90, 92, 103, 110, 110, 110, 110, 114, 119, 119, 121, 121, 123, 132, 133, 138, 139, 141, 164, 164, 179, 186, 196, 209, 209, 226, 226, 229, 253, 256], "ζ = 1/2*": [26, 32, 34, 35, 43, 45, 47, 53, 56, 57, 61, 65, 65, 71, 73, 74, 80, 80, 89, 90, 94, 98, 103, 103, 106, 111, 112, 118, 121, 121, 123, 125, 141, 149, 152, 154, 162, 162, 169, 180, 195, 201, 217, 221, 226, 237, 248, 255], "ζ = 1": [-15, -15, 34, 34, 40, 43, 51, 57, 57, 59, 59, 59, 66, 72, 72, 74, 77, 77, 79, 79, 91, 93, 95, 95, 118, 118, 118, 122, 124, 125, 125, 127, 127, 140, 143, 143, 143, 162, 181, 181, 194, 200, 200, 225, 227, 227, 260, 264]}, "(ζ, ζ, 0)": {"ζ = 0": [-14, 0, 0, 0, 41, 46, 46, 52, 54, 55, 59, 61, 63, 73, 74, 74, 74, 83, 90, 92, 103, 110, 110, 110, 110, 114, 119, 119, 121, 121, 123, 132, 133, 138, 139, 141, 164, 164, 179, 186, 196, 209, 209, 226, 226, 229, 253, 256], "ζ = 1/4*": [-3, 25, 26, 35, 38, 42, 42, 47, 52, 53, 59, 62, 67, 69, 75, 76, 82, 82, 88, 90, 96, 97, 105, 110, 110, 112, 113, 115, 120, 122, 123, 127, 141, 143, 151, 151, 159, 168, 172, 184, 194, 211, 219, 222, 223, 225, 250, 257], "ζ = 1/2": [-19, -19, 40, 41, 41, 42, 45, 46, 55, 58, 63, 65, 66, 68, 71, 72, 79, 83, 87, 90, 91, 95, 96, 97, 109, 111, 115, 115, 121, 125, 128, 130, 145, 149, 151, 153, 154, 161, 173, 180, 201, 209, 213, 220, 223, 225, 248, 257]}, "(0, 0, ζ)": {"ζ = 0": [-14, -14, 0, 0, 0, 41, 46, 46, 52, 55, 55, 59, 61, 63, 74, 74, 74, 90, 90, 90, 92, 103, 110, 110, 114, 114, 116, 119, 119, 121, 121, 123, 133, 138, 140, 141, 141, 164, 179, 179, 196, 209, 209, 226, 226, 226, 256, 264], "ζ = 1/2*": [-15, -15, 21, 21, 28, 40, 50, 50, 52, 57, 57, 60, 63, 70, 73, 74, 74, 85, 85, 86, 91, 99, 100, 100, 116, 118, 121, 121, 121, 124, 124, 124, 126, 140, 141, 142, 142, 163, 180, 180, 195, 205, 205, 226, 227, 227, 258, 264], "ζ = 11/12*": [-15, -15, 33, 33, 40, 42, 51, 57, 57, 58, 58, 59, 66, 72, 72, 74, 77, 77, 79, 80, 91, 94, 95, 95, 117, 118, 118, 122, 124, 124, 124, 127, 127, 139, 143, 143, 143, 162, 181, 181, 194, 201, 201, 225, 227, 227, 260, 264], "ζ = 1": [-15, -15, 34, 34, 40, 43, 51, 57, 57, 59, 59, 59, 66, 72, 72, 74, 77, 77, 79, 79, 91, 93, 95, 95, 118, 118, 118, 122, 124, 125, 125, 127, 127, 140, 143, 143, 143, 162, 181, 181, 194, 200, 200, 225, 227, 227, 260, 264]}}, "density_of_states": {"bin_width_cm-1": 20, "percent_of_modes": [1, 6, 13, 13, 13, 11, 9, 10, 5, 3, 4, 6, 4, 0], "percent_imaginary": 0.9}, "mean_frequency_cm-1": null, "zero_point_energy_meV_per_atom": null, "vibrational_entropy_J_per_K_mol_atoms": null, "isochoric_heat_capacity_J_per_K_mol_atoms": null}, "ground_state": {"method": "r²SCAN+rVV10", "program": "our DFT code", "energy_above_hull_meV_per_atom": 0, "magnetic_order": "none"}, "notes_on_the_results": {"notes": ["There are imaginary modes at 3 of the 4 wavevectors that were calculated. The lowest calculated mode is 19i cm⁻¹ at q = (1/2, 1/2, 0). It has 90% of its kinetic energy on Sn, and moves the atoms mostly perpendicular to c. Sn moves furthest. So the crystal would probably distort at 0 K, unless zero-point motion prevents it. Heat can make such a structure stable, which harmonic phonons can't show.", "The sums over the modes don't count as values, since they need every mode to be real. With every imaginary mode, which is 0.9% of all, taken as a real one of the same size, the sums over the zone give a mean frequency of 115 cm⁻¹, a zero-point energy of 21.5 meV per atom, and at 298 K an entropy of 44.5 and a heat capacity of 24.1 J/(K·mol of atoms). The lowest gap in the spectrum runs from 186 to 194 cm⁻¹."]}, "run_times": {"this_property": ["Our DFT code, r²SCAN+rVV10 single point (16 atoms, 4×4×4 k-mesh): 20 s on 4 vCPUs (AMD EPYC).", "Our DFT code, r²SCAN+rVV10 single point, 35 runs: from 11 s (16 atoms, 4×4×4 k-mesh) to 37 s (32 atoms, 32 k-points) on 16 vCPUs (AMD EPYC), summing to 14 min.", "Our DFT code, r²SCAN DFPT permittivity and Born charges with their ground state (16 atoms, 3×3×3 k-mesh, further k-points of its own for the field's response): 33 s on 16 vCPUs (AMD EPYC).", "phonopy, phonon spectrum and thermal properties from given force constants (16 atoms): 3 s on 4 vCPUs (AMD EPYC).", "phonopy, phonon density of states from given force constants (16 atoms): 2 s on 4 vCPUs (AMD EPYC).", "phonopy, phonon dispersion from given force constants (16 atoms): 2 s on 4 vCPUs (AMD EPYC).", "Together these used 3.9 vCPU-hours."]}}